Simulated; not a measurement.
{"formula": "MgNpO4", "space_group": "Cmmm", "property": "relaxed structure and formation energy", "method": {"name": "r²SCAN+U (U = 1 eV on Np)", "program": "dft", "known_error": "On 18 oxides and halides of Np and Pu in our tests, each left out of the fit of its elements' energies, it missed measured formation enthalpies by 0.04 eV per atom on average, but, partly against estimated enthalpies, it put some halides 0.05 to 0.27 too low."}, "notes": ["A learned potential took the relaxation's first steps, and DFT finished it. No distortion of lower symmetry was looked for, except any that an order of spins or orbitals brings, so the crystal may be unstable against one.", "The values with spin–orbit coupling rest on a further run, with no atom moved and the spins started along c. All the others leave it out.", "The hull is built from a list of measured and predicted phases of these elements, in the same method. Most of those were relaxed by a learned potential and then loosely by DFT, which in a few left the potential's cell as it was.", "The energies of the metals with a U, and of O₂, F₂ and Cl₂, each have a shift that is fitted to measured formation enthalpies.", "A label such as O1 counts that element's sites, in the structure's order.", "The formation energy is relative to hcp Mg, Np's fitted energy and O₂'s fitted energy.", "The moments on neptunium are the spins alone, without the orbital moment, which opposes the spin and is usually as large or larger. The real moments on neptunium, and their order, may be quite different, or they may vanish.", "Neptunium has no stable isotope, so this crystal is radioactive.", "Its gap is called direct or indirect in the zone of the magnetic cell, which is twice as large as the crystal's primitive cell and folds its bands.", "The formation energy isn't corrected for spin–orbit coupling.", "In our tests on NpO₂ and PuO₂, the gap in r²SCAN+U was 0.9 to 1.4 eV too narrow (against the measured gaps in McCleskey et al., J. Appl. Phys. 113, 013515, 2013).", "With spin–orbit coupling a gap in r²SCAN+U is usually too narrow, so it needn't be nearer the real one than the gap without.", "r²SCAN+U can choose the wrong magnetic order, or give one to a crystal that really has none."], "caution": "Some of these results are doubtful; see the notes after them.", "structure": {"cell": {"a": 6.48, "b": 6.644, "c": 3.443}, "sites": [["Mg", "2a", 0, 0, 0], ["Np", "2c", 0.5, 0, 0.5], ["O", "4h", 0.2036, 0, 0.5], ["O", "4i", 0, 0.3062, 0]], "relaxed_in": "r²SCAN+U (U = 1 eV on Np)", "before_relaxation": {"source": "a calculated one, made by putting other elements into a structure from the Materials Project or the Crystallography Open Database and relaxing it with the learned potential PET-OMat", "space_group": "Cmmm", "cell": {"a": 6.581, "b": 6.73, "c": 3.452}, "sites": [["Mg", "2a", 0, 0, 0], ["Np", "2c", 0.5, 0, 0.5], ["O", "4h", 0.2043, 0, 0.5], ["O", "4i", 0, 0.3083, 0]]}}, "values": {"formation_energy_eV_per_atom": -2.975, "energy_above_hull_meV_per_atom": 0, "band_gap_eV": 1.85, "gap_is_direct": false, "least_direct_gap_eV": 1.92, "density_g_per_cm3": 7.29, "volume_Å3_per_atom": 12.35, "magnetic_order": "antiferromagnetic", "kind_of_order_is_decided_in_this_method": true, "net_moment_μB_per_formula_unit": 0.0, "band_gap_with_spin_orbit_eV": 1.58, "dimensions_of_bonding": 3, "is_polar": false, "nearest_neighbours_Å": {"Np–O": 1.92, "Mg–O": 2.03}, "neighbours": {"Mg": "6 O (2 at 2.03 and 4 at 2.17 Å) [MgO₆ octahedron, angles 75 to 105°]", "Np": "6 O (2 at 1.92 and 4 at 2.15 Å) [NpO₆ octahedron, uneven bonds, angles 74 to 106°]", "O1": "1 Np at 1.92 Å and 2 Mg at 2.17 Å", "O2": "1 Mg at 2.03 Å and 2 Np at 2.15 Å"}, "shortest_distances_of_other_pairs_Å": {"Mg–Mg": 3.44, "Np–Np": 3.44, "Mg–Np": 3.67}, "lowest_mixture_of_other_formulas": [{"formula": "NpO3", "space_group": "I4/mcm", "share_of_atoms": 0.667, "formation_energy_eV_per_atom": -2.846, "structure_is_by_analogy": true}, {"formula": "MgO", "space_group": "Fm-3m", "share_of_atoms": 0.333, "formation_energy_eV_per_atom": -3.047, "structure_is_from": "the Materials Project"}], "energy_above_that_mixture_meV_per_atom": -62}, "notes_on_the_results": {"notes": ["Through its 6 O, Mg shares edges with 2 Mg, and corners with 8 Np. Through its 6 O, Np shares edges with 2 Np, and corners with 8 Mg.", "Another structure of this formula, one from Alexandria in space group P2_1/c, is level with the crystal, and its volume is about 4% larger.", "The relaxed crystal is itself among the listed phases, one built by analogy with a form of MgUO₄.", "Occupations of the f shells' natural orbitals, out of 1 for each spin, with U = 1 eV on Np: Np, majority 1.00, 0.50, 0.32, 0.25, 0.16, 0.13, 0.10 and minority 0.41, 0.24, 0.18, 0.15, 0.10 × 2, 0.01. These 5f orbitals are found without spin–orbit coupling, which would mix them, so the real states are combinations of them.", "The electrons with a U may settle in several states, and this is the lowest that a search found in this cell."]}, "run_times": {"relaxation_and_ground_state": ["r²SCAN+U single point, 22 runs: from 3 s (6 atoms, 72 k-points, light settings) to 3.5 min (24 atoms, 128 k-points, spin-polarised) on 4 vCPUs, summing to 9.3 min.", "r²SCAN+U single point (24 atoms, 24 k-points, spin-polarised, light settings): 10 s on 16 vCPUs (Intel Xeon).", "r²SCAN+U search for the lowest filling of the orbitals, 2 runs (spin-polarised, light settings): 5 s (6 atoms, 54 k-points) and 10 s (12 atoms, 30 k-points) on 4 vCPUs.", "r²SCAN+U relaxation (6 atoms, 128 k-points, spin-polarised, 7 steps): 51 s on 4 vCPUs (Intel Xeon 6975P-C).", "r²SCAN+U single point with band energies (12 atoms, 256 k-points, bands at 130 k-points, spin-polarised): 34 s on 16 vCPUs (AMD EPYC).", "r²SCAN+U single point with band energies, 2 runs (12 atoms, spin-polarised): 54 s (48 k-points, bands at 13 k-points) and 63 s (256 k-points, bands at 28 k-points) on 4 vCPUs.", "r²SCAN+U+SOC single point with band energies, 2 runs (12 atoms, 48 k-points): 46 s (bands at 13 k-points) and 1.8 min (with a search for the band edges over many further k-points) on 16 vCPUs (AMD EPYC).", "Together these used 1.7 vCPU-hours."]}}